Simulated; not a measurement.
{"formula": "La2Zn2O5", "space_group": "Pnma", "property": "electric field gradients and quadrupole couplings", "method": {"name": "r²SCAN", "program": "dft", "known_error": "In our tests on 74 crystals, 83 quadrupole couplings of various elements lay typically 10% from the measured ones, and within 25% four times in five, though small ones can be far off."}, "notes": ["The gradients are for atoms at rest. Vzz is the tensor's principal value of largest size. A coupling is the size of eQVzz/h, for the isotope's tabulated quadrupole moment Q (Stone, IAEA, INDC(NDS)-0833, 2021). A site's number counts its element's sites in the structure's order.", "The remaining notes are on the crystal's structure and ground state.", "The gap of an oxide of Zn, Cd, In or tetravalent Sn in r²SCAN is often half the real one."], "caution": "Some of these results are doubtful; see the notes after them.", "values": {"sites": {"La": {"Vzz_1e21_V_per_m2": 16.0, "asymmetry": 0.37, "Vzz_axis": "at 49° to its shortest bond (to O)", "isotope": "139La", "quadrupole_coupling_size_MHz": 79.6, "highest_NQR_line_MHz": 16.8}, "Zn1": {"Vzz_1e21_V_per_m2": 9.02, "asymmetry": 0.24, "isotope": "67Zn", "quadrupole_coupling_size_MHz": 26.6, "highest_NQR_line_MHz": 7.89}, "Zn2": {"Vzz_1e21_V_per_m2": -4.93, "asymmetry": 0.4, "isotope": "67Zn", "quadrupole_coupling_size_MHz": 14.6, "highest_NQR_line_MHz": 4.24}, "O1": {"Vzz_1e21_V_per_m2": 4.83, "asymmetry": 0.88, "isotope": "17O", "quadrupole_coupling_size_MHz": 2.99, "highest_NQR_line_MHz": 0.806}, "O2": {"Vzz_1e21_V_per_m2": 5.0, "asymmetry": 0.3, "isotope": "17O", "quadrupole_coupling_size_MHz": 3.09, "highest_NQR_line_MHz": 0.912}, "O3": {"Vzz_1e21_V_per_m2": 3.56, "asymmetry": 0.24, "isotope": "17O", "quadrupole_coupling_size_MHz": 2.2, "highest_NQR_line_MHz": 0.654}}}, "structure": {"cell": {"a": 5.545, "b": 15.868, "c": 5.682}, "sites": [["La", "8d", 0.0288, 0.1133, 0.4882], ["Zn", "4a", 0, 0, 0], ["Zn", "4c", 0.0439, 0.25, 0.9487], ["O", "4c", 0.399, 0.25, 0.8775], ["O", "8d", 0.0353, 0.6415, 0.9189], ["O", "8d", 0.2143, 0.5174, 0.2878]], "relaxed_in": "r²SCAN", "starting_structure": "a calculated one from the Alexandria database"}, "ground_state": {"method": "r²SCAN", "program": "dft", "energy_above_hull_meV_per_atom": 52, "magnetic_order": "none"}, "notes_on_the_results": {"notes": ["Where the asymmetry is near 1, Vzz's sign and axis say little."]}, "run_times": {"this_property": ["r²SCAN single point with electric field gradients (36 atoms, 80 k-points): 22 s on 16 vCPUs (AMD EPYC)."]}}